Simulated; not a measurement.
{"formula": "BiVO2(SeO3)2", "space_group": "P2_1/c", "property": "relaxed structure and ground state", "method": {"name": "MS2", "program": "VASP 6.6.1", "in_general": "The crystal is relaxed with density functional theory in VASP, a plane-wave PAW code, using MS2, a meta-GGA functional, with spin. DFT starts from a learned potential's guess (PET-MAD or PET-OMat) where that lies near the starting structure, and from the starting structure too where the guess goes far. A few collinear magnetic orders are tried wherever a moment survives, and the relaxation keeps the starting symmetry unless such an order lowers it. All this is at 0 K, for perfectly ordered crystals, without zero-point energy, spin–orbit coupling, a Hubbard U or long-range dispersion forces. VASP gives the energies, forces and stresses, and our own optimiser moves the atoms and the cell, with the stress corrected for the finite cutoff. In our tests, runs on one structure settled in states up to 0.17 eV per atom apart, and volumes were up to 8% too small.", "caveats": ["Spin–orbit coupling, which is left out, may narrow this gap. In our tests on 266 insulators with bismuth, pooled over methods from PBE and r²SCAN to hybrids and G₀W₀, it took 0.45 eV off the gap in the median, and up to 1.7."]}, "structure": {"cell": {"a": 6.847, "b": 7.122, "c": 27.297, "beta": 90.21}, "sites": [["Bi", "4e", 0.0721, 0.2343, 0.2866], ["Bi", "4e", 0.3832, 0.728, 0.3196], ["V", "4e", 0.37, 0.0383, 0.5577], ["V", "4e", 0.3931, 0.5215, 0.5584], ["Se", "4e", 0.016, 0.2492, 0.4233], ["Se", "4e", 0.1102, 0.2328, 0.1688], ["Se", "4e", 0.2112, 0.7492, 0.9562], ["Se", "4e", 0.4595, 0.7335, 0.1824], ["O", "4e", 0.0114, 0.5913, 0.8006], ["O", "4e", 0.0315, 0.5647, 0.3028], ["O", "4e", 0.0511, 0.7385, 0.1361], ["O", "4e", 0.107, 0.5589, 0.0526], ["O", "4e", 0.1123, 0.5573, 0.5558], ["O", "4e", 0.2002, 0.7415, 0.3953], ["O", "4e", 0.3089, 0.2461, 0.0383], ["O", "4e", 0.3062, 0.2172, 0.2083], ["O", "4e", 0.3076, 0.73, 0.232], ["O", "4e", 0.3622, 0.5586, 0.4711], ["O", "4e", 0.3644, 0.5558, 0.9668], ["O", "4e", 0.369, 0.0612, 0.3054], ["O", "4e", 0.371, 0.095, 0.8025], ["O", "4e", 0.4064, 0.0705, 0.616], ["O", "4e", 0.4312, 0.0408, 0.1153], ["O", "4e", 0.4345, 0.7537, 0.5582]], "relaxed_in": "MS2", "starting_structure": "a measured one from the Crystallography Open Database", "before_relaxation": {"space_group": "P2_1/c", "cell": {"a": 6.782, "b": 7.176, "c": 27.047, "beta": 90.3}, "sites": [["Bi", "4e", 0.0743, 0.2338, 0.289], ["Bi", "4e", 0.3823, 0.7316, 0.3182], ["V", "4e", 0.3599, 0.0396, 0.5529], ["V", "4e", 0.387, 0.5223, 0.5569], ["Se", "4e", 0.0298, 0.249, 0.4252], ["Se", "4e", 0.1079, 0.2353, 0.1683], ["Se", "4e", 0.2087, 0.7496, 0.9566], ["Se", "4e", 0.4562, 0.7366, 0.1801], ["O", "4e", 0.0179, 0.5936, 0.8022], ["O", "4e", 0.0274, 0.5639, 0.3044], ["O", "4e", 0.0385, 0.7354, 0.1347], ["O", "4e", 0.0947, 0.5642, 0.0505], ["O", "4e", 0.1004, 0.5615, 0.5552], ["O", "4e", 0.209, 0.747, 0.3954], ["O", "4e", 0.2946, 0.2479, 0.0342], ["O", "4e", 0.3042, 0.2288, 0.2076], ["O", "4e", 0.3075, 0.7336, 0.2304], ["O", "4e", 0.3613, 0.5626, 0.4719], ["O", "4e", 0.3646, 0.5622, 0.9705], ["O", "4e", 0.3732, 0.0655, 0.3074], ["O", "4e", 0.3741, 0.0946, 0.8054], ["O", "4e", 0.3984, 0.0696, 0.612], ["O", "4e", 0.4186, 0.0487, 0.114], ["O", "4e", 0.4385, 0.7485, 0.5601]]}}, "values": {"volume_Å3_per_atom": 13.87, "density_g_per_cm3": 5.45, "formation_energy_eV_per_atom": -1.368, "band_gap_eV": 2.42, "least_direct_gap_eV": 2.61, "magnetic_order": "none"}, "measured": ["The calculation began from the structure of COD 4315916 (Li et al., Inorganic Chemistry, 2010, doi:10.1021/ic100462r)."], "notes_on_the_results": {"notes": ["Relaxed BiVO₂(SeO₃)₂: space group P2_1/c, 96 atoms in the primitive cell, 13.87 Å³ per atom, 5.45 g/cm³", "Neighbours: Bi1 and Bi2 have 9 O at 2.26 to 2.90 Å. V1 has 5 O (2 at 1.63 to 1.68 and 3 at 1.93 to 2.07 Å, the nearest two 103° apart) [VO₅ square pyramid; 1 more O at 2.57 Å]. V2 has 6 O (2 at 1.64 to 1.68, 3 at 1.94 to 2.07 and 1 at 2.41 Å, the nearest two 104° apart) [VO₆ octahedron, uneven bonds, angles 72 to 104°]. Se1, Se2, Se3 and Se4 have 3 O at 1.67 to 1.76 Å [SeO₃ trigonal pyramid]. O1 and O2 have 1 Se at 1.72 to 1.73 Å and 3 Bi (1 at 2.39 to 2.41 and 2 at 2.71 to 2.90 Å). O3 and O6 have 1 Se at 1.67 to 1.69 Å and 1 Bi at 2.28 to 2.42 Å (Se–O–Bi 142 to 146°). O4, O5 and O11 have 1 Se at 1.73 to 1.75 Å and 1 V at 1.93 to 1.94 Å (Se–O–V 124 to 135°). O7 and O16 have 2 V (1 at 1.68 and 1 at 2.07 Å) (134 to 158° apart). O8 has 1 Se at 1.72 Å and 2 Bi at 2.26 and 2.68 Å. O9, O12 and O13 have 1 Se at 1.71 to 1.73 Å and 2 Bi at 2.35 to 2.65 Å. O10 has 1 Se at 1.76 Å and 2 V at 1.95 and 2.41 Å. O14 and O15 have 1 V at 1.63 to 1.64 Å and 1 Bi at 2.56 to 2.69 Å (V–O–Bi 143 to 152°). The shortest V–V distance is 3.44 Å.", "The strongest bonds, judged by their lengths, form a three-dimensional network, which would be layers without the V–O bonds of 2.41 Å or more.", "DFT ends in this structure both from the starting structure and from a learned potential's guess.", "Formation energy: −1.368 eV per atom, from rhombohedral Bi (space group R-3m), bcc V (space group Im-3m), trigonal Se (space group P3_121) and O₂ molecules.", "Magnetism: no moments survive from a start with parallel spins.", "Band gap (MS2): 2.42 eV, indirect, from a point near k = (0.5, 0.47, −0.17) to Γ. The least direct gap is 2.61 eV, at the zone-boundary point k = (0.5, 0, 0). Spin–orbit coupling, which is left out, may narrow this gap. In our tests on 266 insulators with bismuth, pooled over methods from PBE and r²SCAN to hybrids and G₀W₀, it took 0.45 eV off the gap in the median, and up to 1.7. Here k is in the reciprocal axes of the conventional cell."]}, "run_times": {"this_calculation": ["The learned potential PET-OMat, first guess at the structure, which DFT may not use (96 atoms): 28 s on 4 vCPUs (Intel Xeon).", "VASP, MS2 single point, 2 runs (96 atoms, 9 k-points, spin-polarised, light settings): 61 to 85 min each on 16 vCPUs (AMD EPYC).", "VASP, MS2 single point (96 atoms, 18 k-points): 53 min on 32 vCPUs (AMD EPYC).", "The learned potential PET-OMat, finite-difference Hessian to precondition DFT's relaxation, 2 runs (96 atoms): 53 to 59 s each on 4 vCPUs (AMD EPYC).", "VASP, MS2 relaxation, 2 runs (96 atoms, 9 k-points): 1.9 h (5 steps) and 2.5 h (7 steps) on 32 vCPUs.", "VASP, MS2 single point with band energies (96 atoms, 12 k-points, bands at 71 k-points): 6.8 h on 32 vCPUs (Intel Xeon).", "Together these used 424 vCPU-hours."]}}